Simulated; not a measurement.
{"formula": "La3Ni3Ga2", "space_group": "Cmcm", "property": "relaxed structure and formation energy", "method": {"name": "r²SCAN", "program": "dft", "known_error": "On alloys and other crystals with few anions or none in our tests, it missed measured formation enthalpies by 0.05 eV per atom and volumes by 1.5% on average. Its competing phases and elements may have used any of our builds. Put on one zero, their energies agreed within 0.13 meV per atom in nine of ten, but about one magnetic run in fifty ended in another state."}, "notes": ["A learned potential took the relaxation's first steps, and DFT finished it. No distortion of lower symmetry was looked for, except any that an order of spins or orbitals brings, so the crystal may be unstable against one.", "The hull is built from a list of measured and predicted phases of these elements, in the same method. Most of those were relaxed by a learned potential and then loosely by DFT, which in a few left the potential's cell as it was.", "In our tests the cohesive energies of 22 transition metals missed by 0.4 eV per atom on average, and a compound carries its elements' errors in proportion.", "The states at the Fermi level are averaged over about 0.1 eV.", "A label such as La1 counts that element's sites, in the structure's order.", "The formation energy is relative to double hcp La, ferromagnetic fcc Ni and α-Ga.", "Our list of phases has no other structure of this formula, so none was compared."], "caution": "Some of these results are doubtful; see the notes after them.", "structure": {"cell": {"a": 4.211, "b": 11.473, "c": 13.677}, "sites": [["La", "4c", 0, 0.1415, 0.25], ["La", "8f", 0, 0.4233, 0.1115], ["Ni", "4c", 0, 0.8095, 0.25], ["Ni", "8f", 0, 0.108, 0.036], ["Ga", "8f", 0, 0.2835, 0.5799]], "relaxed_in": "r²SCAN", "before_relaxation": {"source": "a calculated one from the Alexandria database", "space_group": "Cmcm", "cell": {"a": 4.249, "b": 11.471, "c": 13.749}, "sites": [["La", "4c", 0, 0.1444, 0.25], ["La", "8f", 0, 0.4242, 0.1116], ["Ni", "4c", 0, 0.8137, 0.25], ["Ni", "8f", 0, 0.1063, 0.0369], ["Ga", "8f", 0, 0.283, 0.5804]]}}, "values": {"formation_energy_eV_per_atom": -0.465, "energy_above_hull_meV_per_atom": 62, "cohesive_energy_eV_per_atom": 4.39, "band_gap_eV": 0.0, "states_at_fermi_level_per_eV_per_atom": 0.74, "unenhanced_sommerfeld_coefficient_mJ_per_K2_per_mol_of_atoms": 1.75, "density_g_per_cm3": 7.36, "volume_Å3_per_atom": 20.65, "magnetic_order": "ferromagnetic", "kind_of_order_is_decided_in_this_method": false, "net_moment_μB_per_formula_unit": 0.3, "dimensions_of_bonding": 3, "is_polar": false, "nearest_neighbours_Å": {"Ni–Ga": 2.52, "La–Ni": 2.85}, "neighbours": {"La1": "4 Ni (2 at 2.85 and 2 at 2.95 Å), 4 Ga at 3.25 Å and 6 La (2 at 3.75 and 4 at 3.78 Å)", "La2": "6 Ni (2 at 2.94, 2 at 3.12 and 2 at 3.16 Å), 4 Ga (1 at 3.07, 2 at 3.20 and 1 at 3.39 Å) and 5 La at 3.52 to 3.79 Å [1 more Ni at 3.76 Å]", "Ni1": "2 Ga at 2.56 Å (131° apart) and 6 La (2 at 2.85 and 4 at 3.12 Å)", "Ni2": "3 Ga (2 at 2.52 and 1 at 2.56 Å), 1 Ni at 2.67 Å and 5 La (2 at 2.94, 1 at 2.95 and 2 at 3.16 Å)", "Ga": "4 Ni (2 at 2.52 and 2 at 2.56 Å), 6 La at 3.07 to 3.39 Å and 2 Ga at 3.13 Å"}, "lowest_mixture_of_other_formulas": [{"formula": "LaNiGa", "space_group": "P2_1/c", "share_of_atoms": 0.75, "formation_energy_eV_per_atom": -0.615, "structure_is_from": "the Materials Project"}, {"formula": "LaNi", "space_group": "Cmcm", "share_of_atoms": 0.25, "formation_energy_eV_per_atom": -0.264, "structure_is_from": "the Materials Project"}], "energy_above_that_mixture_meV_per_atom": 62}, "notes_on_the_results": {"notes": ["The relaxed crystal is itself among the listed phases, one from Alexandria.", "The magnetic order is undecided, since a rougher run with opposed spins, which are slight within the atomic spheres, ended near or below parallel spins and wasn't followed up. DFT often gives a metal weak moments that the real one lacks, so this one's may not be real."]}, "run_times": {"relaxation_and_ground_state": ["The learned potential PET-OMat, first guess at the structure, which DFT may not use (16 atoms): 10 s on 4 vCPUs (AMD EPYC).", "r²SCAN single point, 2 runs (16 atoms): 22 s (96 k-points, light settings) and 80 s (40 k-points, spin-polarised) on 4 vCPUs.", "r²SCAN single point, 8 runs (spin-polarised): from 14 s (16 atoms, 96 k-points, light settings) to 72 s (16 atoms, 288 k-points) on 16 vCPUs, summing to 6.2 min.", "r²SCAN relaxation (16 atoms, 180 k-points, spin-polarised, 5 steps): 48 s on 16 vCPUs (AMD EPYC).", "r²SCAN single point with band energies (16 atoms, 288 k-points, bands at 150 k-points, spin-polarised): 79 s on 16 vCPUs (AMD EPYC).", "Together these used 2.4 vCPU-hours."]}}